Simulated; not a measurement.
{"formula": "PtS2", "space_group": "P-3m1", "property": "point defect", "of": {"defect": "interstitial Pt"}, "method": {"name": "r²SCAN+rVV10 supercell at one k-point, searched from several starting structures in PBEsol, corrected for its size, and set against HSE06's band edges", "program": "VASP 6.6.1, with our DFT code for the band edges and the permittivity, and pydefect 0.10.1 for the correction", "known_error": "This sort of defect wasn't checked systematically, but donors' levels deeper than 0.1 eV were 0.4 eV from measured ones on average, and anion vacancies' 0.6 eV; formation energies were 0.5 eV off for Schottky and Frenkel pairs, nearly all in halides, and a like calculation of neutral oxygen vacancies was 0.8 eV off."}, "notes": ["Charges from +4 to −2 were calculated, in a supercell of 54 atoms whose images lie 10.7 Å apart. There, at one mean-value k-point, away from Γ, VASP relaxed 18 defect structures with PBEsol, and then, with r²SCAN+rVV10, the best at each charge that the defect held. A relaxation stops, often at its first step in the second functional, once it is predicted to gain under 4 meV more in the first or 8 meV in the second, and that gain is counted. One that runs out of steps may have up to 50 meV left. The size correction (after Kumagai and Oba) uses a static permittivity of 9.9 to 19.4 by axis."], "caution": "Some of these results are doubtful; see the notes after them.", "values": {"host_band_gap_eV": 1.22, "stable_charges": null, "transition_levels": null, "formation_energy_with_fermi_level_at_valence_band_top_eV": {"0": 2.62, "-1": 3.94, "-2": 5.4}, "formation_energy_with_fermi_level_in_mid_gap_eV": 2.62, "growth_for_these_energies": {"favours_the_defect": "most", "chemical_potentials_from_elements_at_0_K_eV": {"Pt": -0.74}, "in_equilibrium_with": ["solid PtS from the Materials Project"]}, "opposite_growth": {"chemical_potentials_from_elements_at_0_K_eV": {"Pt": -1.33}, "in_equilibrium_with": ["elemental S"], "adds_to_formation_energy_eV": 0.59}}, "structure": {"cell": {"a": 3.552, "c": 5.127}, "sites": [["Pt", "1a", 0, 0, 0], ["S", "2d", "1/3", "2/3", 0.2391]], "relaxed_in": "r²SCAN+rVV10", "starting_structure": "a measured one from the Crystallography Open Database"}, "ground_state": {"method": "r²SCAN+rVV10", "program": "our DFT code", "energy_above_hull_meV_per_atom": 0, "magnetic_order": "none"}, "notes_on_the_results": {"notes": ["Aligned by the mean electrostatic potential, HSE06's valence-band top lies 0.21 eV below r²SCAN+rVV10's, and its conduction-band bottom 0.23 eV above r²SCAN+rVV10's, whose gap is 0.77 eV with the supercell's settings. These values leave out spin–orbit coupling, which widens the ground state's gap by 0.05 eV. Unless it is said below, a deep level stays put while those edges move, so its depth changes by that edge's shift.", "The defect is neutral at every Fermi level, with no level in the gap. No negative state was found to be stable in the gap (though the crossing (0/−1) lies only 0.10 eV inside the conduction band).", "At a charge of 0, it has 3 S at 2.21 to 2.32 Å and 1 Pt at 2.58 Å.", "At a charge of −2 it or the atoms near it can rearrange, but the best such structure that was found misses being stable by 0.35 eV where it comes nearest: it has 3 S at 2.21 to 2.34 Å and 1 Pt at 2.58 Å, and one S atom has moved 0.7 Å away from it.", "From its element at 0 K, whatever else that would form, it costs 0.74 eV less.", "Where Pt has a partly filled d or f shell, its levels are less sure, since r²SCAN misplaces such a shell. Not every starting structure settled in the search for a distortion that traps an electron at a charge of +2, so a lower state at a charge of +1 may have been missed.", "These further numbers aren't settled. A state at a charge of +2 isn't counted, since a carrier is too loosely held for this method to be trusted on its energy. A state at a charge of +1 isn't counted, since some of the charge is in a band. If they are counted, then by r²SCAN+rVV10's own states, at +4, +3, +2, +1, 0, −1 and −2, (+2/+1) lies 0.08 eV above the valence-band top, and (+1/0) lies 0.08 eV above the valence-band top. A carrier in a wide orbital is counted from its band edge there, and moves with it from r²SCAN to HSE06. The energy of so spread a hole depends on the cell. At its one k-point, the perfect crystal's highest filled level lies 0.16 eV below the valence-band top.", "A separate search, for the crystal's doping limits, found this defect lower, with a formation energy at the valence-band top of 2.46 eV at a charge of +2 and 2.28 eV at +1. So which charges are stable isn't settled, nor is any level or energy that this undercuts.", "These numbers aren't settled, and are only for information. The charges that came out stable are 0.", "At a charge of −1, where it isn't stable, the last carriers may be the band's own, which only so small a cell holds near the defect. Only the nearest neighbours are listed, so longer bonds may be left out.", "The remaining notes are on the crystal's structure and ground state.", "At its size, the gap in r²SCAN+rVV10 is typically 20 to 40% too narrow, by our tests, and can be under half the real one."]}, "run_times": {"this_property": ["Our DFT code, r²SCAN single point, 2 runs (3 atoms): 2 s (240 k-points) and 7 s (864 k-points) on 4 vCPUs (Intel Xeon).", "Our DFT code, r²SCAN single point with band energies, 4 runs (3 atoms): from 2 s (384 k-points, bands at 4 k-points) to 11 s (450 k-points, bands at 232 k-points) on 4 vCPUs, summing to 23 s.", "Our DFT code, HSE06 single point with band energies (3 atoms, 288 k-points, bands at 3 k-points): 16 s on 16 vCPUs (AMD EPYC).", "Our DFT code, HSE06 single point (3 atoms, 288 k-points): 7 s on 16 vCPUs (AMD EPYC).", "Our DFT code, r²SCAN DFPT Γ-point phonons, permittivity and Born charges with their ground state (3 atoms, 450 k-points, 576-point k-mesh for the field's response in a reduced basis): 79 s on 4 vCPUs (AMD EPYC).", "pydefect, finite-size charge corrections, 21 runs: 2 to 3 s each on 4 vCPUs, summing to 45 s.", "Its runs, timed or not, include those on the perfect crystal, and any on an element, but not those behind its hull of competing phases."]}}